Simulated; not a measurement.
{"material": "amorphous Hf₅₆Al₄₄ oxide", "family": "amorphous high-κ oxides", "design": {"base": "Al", "second": "Hf", "second_percent": 56, "third": null, "third_percent": 0, "fourth": null, "fourth_percent": 0, "nitrogen": 0}, "nominal_atomic_percent": {"Al": 15.83, "Hf": 20.14, "O": 64.03}, "method": "One cell of this glass, which learned potentials quenched from the melt and DFT then relaxed. One cell's values scatter about the glass's. Springs kept the hot anions from pairing. So fast a quench leaves more disorder than a real glass has, and the composition may really crystallise or unmix. VASP then calculated the cells in r²SCAN+rVV10 at one k-point, without spin. A cell counts as relaxed if no force is over 0.15 eV/Å. A learned potential proposes how the ions follow a strain or a field, and directions in which it slides are pinned. That can leave one cell's modulus a fifth too high. The moduli are Voigt's averages, an upper bound. Neighbours are counted within 1.32 times the cation's usual distance to its three nearest anions, and their means are over the cations. The mean bond length averages each kind of bond's median. The formation energy is from the elements' crystals and molecules, whose runs had their own cutoff and k-meshes, with no correction. The electrons' responses are plain r²SCAN's. The spectrum is of independent electrons on a finer mesh, with the empty bands raised by HSE06's shift. Tauc's line is fitted where α is 30,000 to 200,000 per cm, and no gap is given where it ends well below the cells' lowest transitions. The index is at 633 nm, from ε∞ in a finite field, with that spectrum's dispersion.", "check_against_measurements": {"summary": "Against measurements on dense films and bulk glasses of oxides and oxynitrides, this method's mean error, and its root-mean-square error in a change, were: density 1% low and 5% (45 cases); Young's modulus 18% low and 21% (29 cases); index 1% high and 3% (34 cases); dielectric constant κ 3% low and 37% (76 cases); Tauc gap 13% low and 23% (31 cases, and 1 with no value). Over amorphous materials of all sorts, they were 1% high and 2% for 50 bond lengths, and 1% high and 13% for 53 coordination numbers. No formation energy or thermal conductivity was compared.", "properties": {"density": {"bar": "met", "least_change_taken_as_resolved": "12%"}, "Young's modulus": {"bar": "missed, with an error in a change of 21% (23% among films), against a bar of 11% and 64% for predicting no change", "least_change_taken_as_resolved": "26%"}, "refractive index": {"bar": "missed, with an error in a change of 4.1% among films, against a bar of 3.5% and 19% for predicting no change", "least_change_taken_as_resolved": "7%"}, "dielectric constant κ": {"bar": "missed, with an error in a change of 37% (45% among films), against a bar of 15% and 90% for predicting no change", "least_change_taken_as_resolved": "57%"}, "Tauc gap": {"bar": "missed, with an error in a change of 23%, against a bar of 9% and 39% for predicting no change", "least_change_taken_as_resolved": "26%"}, "mean bond length": {"bar": "missed, with an error in a change of 2.7% among films, against a bar of 2% and 22% for predicting no change", "least_change_taken_as_resolved": "4%"}, "mean coordination number": {"bar": "missed, with an error in a change of 13% (15% among films), against a bar of 10% and 69% for predicting no change", "least_change_taken_as_resolved": "17%"}}}, "atoms_in_the_cell": {"Al": 16, "Hf": 20, "O": 64}, "density_g_per_cm3": 7.568, "youngs_modulus_gpa": 193.256, "mean_coordination": 5.917, "mean_bond_length_angstrom": 2.021, "formation_energy_ev_per_atom": -3.544, "static_dielectric_constant": 16.687, "refractive_index": 1.98, "tauc_gap_ev": 5.548, "bulk_modulus_gpa": 159.793, "shear_modulus_gpa": 74.419, "electronic_dielectric_constant": 3.824, "hse06_gap_between_levels_at_gamma_ev": 5.413, "failures": [], "structure_from_the_learned_potential": {"cubic_cell_side_angstrom": 10.346, "positions_angstrom": {"Al": [[1.509, 9.074, 1.657], [5.65, 1.325, 5.339], [5.857, 3.789, 4.278], [0.698, 6.815, 3.232], [9.202, 7.241, 7.791], [7.806, 6.338, 3.794], [7.474, 1.126, 1.229], [9.05, 9.044, 10.22], [6.522, 3.335, 10.126], [8.271, 3.868, 2.321], [1.899, 7.349, 7.42], [4.39, 1.028, 0.875], [1.375, 10.196, 8.806], [10.164, 5.675, 5.695], [1.993, 2.765, 9.532], [8.832, 0.715, 8.152]], "Hf": [[4.064, 6.357, 2.508], [7.368, 6.371, 0.354], [5.299, 9.106, 2.816], [4.58, 5.34, 9.184], [3.969, 9.375, 6.49], [5.155, 6.479, 5.885], [4.24, 2.995, 7.111], [2.837, 1.171, 3.922], [2.692, 4.206, 4.447], [0.473, 9.344, 5.565], [0.7, 2.069, 1.906], [0.713, 2.529, 6.583], [3.804, 8.167, 10.296], [1.223, 6.063, 10.25], [9.582, 3.691, 9.723], [7.442, 9.362, 5.693], [6.307, 9.149, 8.962], [8.949, 1.885, 4.393], [7.517, 4.036, 7.253], [8.875, 9.315, 2.692]], "O": [[4.638, 1.034, 6.798], [1.799, 9.178, 7.382], [9.842, 3.417, 2.881], [9.581, 6.102, 4.052], [7.339, 1.017, 5.3], [0.217, 1.965, 10.328], [6.709, 5.421, 4.851], [0.981, 7.185, 1.507], [5.64, 7.239, 9.534], [1.833, 1.487, 8.216], [7.761, 0.003, 10.148], [8.842, 5.736, 6.904], [2.871, 6.748, 8.828], [4.218, 0.475, 2.56], [1.016, 4.432, 5.554], [1.652, 0.37, 2.421], [5.643, 7.352, 1.677], [4.755, 7.478, 4.093], [9.136, 10.053, 4.568], [5.983, 8.229, 6.719], [0.491, 3.749, 8.192], [9.053, 1.079, 2.325], [4.323, 9.28, 8.482], [0.623, 1.564, 4.534], [8.123, 7.825, 9.094], [8.253, 7.978, 1.214], [5.831, 5.516, 7.547], [2.203, 5.954, 3.516], [8.044, 2.976, 0.79], [0.472, 8.534, 3.577], [7.277, 3.041, 3.492], [7.683, 5.509, 2.234], [3.373, 6.097, 0.607], [7.719, 4.679, 9.228], [7.351, 10.221, 7.614], [9.979, 0.78, 6.734], [6.975, 10.18, 2.424], [0.437, 7.008, 8.551], [3.448, 7.408, 6.439], [7.526, 8.067, 3.978], [4.577, 4.677, 3.375], [8.397, 2.432, 8.409], [2.617, 2.494, 5.8], [2.282, 2.912, 2.963], [1.286, 4.109, 0.295], [4.641, 2.323, 4.293], [0.831, 7.157, 5.963], [2.094, 9.282, 10.199], [5.686, 3.233, 8.576], [5.337, 9.914, 4.846], [3.261, 8.396, 1.997], [3.21, 3.892, 8.646], [6.098, 3.136, 6.031], [3.976, 4.732, 5.94], [5.746, 4.837, 0.398], [5.107, 9.717, 0.411], [2.989, 1.851, 0.323], [9.025, 3.27, 5.904], [5.912, 1.897, 0.686], [9.089, 8.467, 6.522], [2.495, 9.906, 5.111], [9.529, 5.597, 0.184], [10.18, 9.462, 1.153], [9.97, 9.897, 8.937]]}}, "structure_relaxed_by_dft": {"cubic_cell_side_angstrom": 10.331, "positions_angstrom": {"Al": [[1.514, 9.066, 1.652], [5.646, 1.325, 5.337], [5.862, 3.773, 4.287], [0.706, 6.802, 3.226], [9.196, 7.24, 7.785], [7.803, 6.327, 3.795], [7.464, 1.133, 1.227], [9.037, 9.03, 10.196], [6.505, 3.341, 10.116], [8.27, 3.869, 2.315], [1.898, 7.328, 7.41], [4.36, 1.038, 0.877], [1.369, 10.177, 8.793], [10.147, 5.649, 5.689], [1.952, 2.764, 9.5], [8.806, 0.719, 8.149]], "Hf": [[4.061, 6.345, 2.499], [7.346, 6.372, 0.355], [5.286, 9.105, 2.808], [4.572, 5.329, 9.167], [3.968, 9.347, 6.472], [5.148, 6.459, 5.87], [4.211, 2.966, 7.118], [2.823, 1.166, 3.929], [2.709, 4.2, 4.455], [0.476, 9.322, 5.558], [0.751, 2.099, 1.85], [0.708, 2.526, 6.572], [3.804, 8.152, 10.277], [1.229, 6.025, 10.24], [9.545, 3.682, 9.706], [7.437, 9.358, 5.674], [6.295, 9.147, 8.951], [8.952, 1.884, 4.376], [7.494, 4.06, 7.23], [8.875, 9.312, 2.683]], "O": [[4.63, 1.012, 6.788], [1.799, 9.155, 7.375], [9.844, 3.401, 2.853], [9.576, 6.085, 4.043], [7.331, 1.018, 5.268], [0.204, 1.938, 10.264], [6.733, 5.395, 4.874], [0.983, 7.165, 1.501], [5.629, 7.233, 9.515], [1.843, 1.478, 8.187], [7.755, 0.021, 10.119], [8.838, 5.731, 6.908], [2.88, 6.729, 8.809], [4.205, 0.484, 2.555], [1.026, 4.42, 5.557], [1.631, 0.376, 2.427], [5.617, 7.355, 1.651], [4.769, 7.465, 4.084], [9.136, 10.045, 4.56], [5.964, 8.212, 6.683], [0.517, 3.747, 8.208], [9.047, 1.076, 2.306], [4.315, 9.258, 8.466], [0.633, 1.562, 4.551], [8.102, 7.816, 9.074], [8.224, 7.984, 1.202], [5.845, 5.528, 7.538], [2.212, 5.945, 3.515], [8.021, 2.971, 0.793], [0.472, 8.516, 3.569], [7.275, 3.04, 3.483], [7.668, 5.505, 2.236], [3.36, 6.071, 0.599], [7.694, 4.678, 9.224], [7.331, 10.209, 7.59], [9.941, 0.794, 6.724], [6.963, 10.168, 2.413], [0.444, 6.996, 8.55], [3.438, 7.377, 6.423], [7.529, 8.055, 3.962], [4.593, 4.694, 3.415], [8.365, 2.442, 8.391], [2.613, 2.484, 5.785], [2.297, 2.913, 2.972], [1.257, 4.064, 0.355], [4.631, 2.327, 4.296], [0.825, 7.139, 5.956], [2.097, 9.276, 10.182], [5.654, 3.255, 8.573], [5.33, 9.908, 4.831], [3.256, 8.381, 1.999], [3.185, 3.878, 8.654], [6.087, 3.115, 6.036], [3.982, 4.706, 5.969], [5.729, 4.839, 0.414], [5.092, 9.718, 0.405], [2.928, 1.848, 0.348], [9.015, 3.283, 5.888], [5.888, 1.901, 0.683], [9.074, 8.458, 6.514], [2.487, 9.868, 5.094], [9.515, 5.588, 0.186], [10.174, 9.44, 1.136], [9.95, 9.866, 8.903]]}}, "run_times": ["melt and quench on the learned potential PET-MAD-S 1.6, 6 runs (100 to 103 atoms): 4,019 to 4,903 s each on 4 vCPUs (Intel Xeon).", "r²SCAN+rVV10 relaxation in VASP, 6 runs (100 to 103 atoms): 232 to 485 s each on 16 vCPUs (AMD EPYC, Intel Xeon).", "r²SCAN response to a field in VASP, 4 runs (100 to 103 atoms): 766 to 1,653 s each on 16 vCPUs (AMD EPYC, Intel Xeon).", "r²SCAN+rVV10 force constants in VASP, 4 runs (100 to 103 atoms): 515 to 827 s each on 16 vCPUs (AMD EPYC, Intel Xeon).", "r²SCAN+rVV10 elastic constants in VASP, 6 runs (100 to 103 atoms): 650 to 1,843 s each on 16 vCPUs (AMD EPYC, Intel Xeon).", "HSE06 levels in VASP, 4 runs (100 to 103 atoms): 132 to 432 s each on 16 vCPUs (AMD EPYC, Intel Xeon).", "r²SCAN optical spectrum in VASP, 4 runs (100 to 103 atoms): 606 to 809 s each on 16 vCPUs (AMD EPYC)."]}